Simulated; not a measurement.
{"formula": "ZrPtSi3", "space_group": "P2/m", "property": "orbital make-up of the electronic states", "method": {"name": "r²SCAN, with Löwdin's projections of the states", "program": "our DFT code", "known_error": "In our tests on 61 crystals, our DFT code and VASP agreed within 0.05 eV on a centre and 1 point on a share nine times in ten, but another choice of orbitals often changes a share by 10 to 60% of itself, and typically moves a centre by 0.1 eV, or by 0.3 for an early metal's d and 0.7 for a metal's p."}, "notes": ["Our DFT code projects the states on free atoms' orbitals, made orthogonal by Löwdin's method, and our own script averages over energy, so counts and shares are approximate.", "A shell's centre is the mean energy of the middle 80% of its filled states, over all its element's atoms, and its marks are the means around their 10% and 90% points. Its count includes its share of the bonds, so a formally empty shell has one too.", "Energies are from the Fermi level, and states are counted down to −12 eV, or −17 for Zr 4d and Si 3p. A shell may have gaps between its marks, so its centre is a mean and needn't be a level. Weight in a distant band can pull a mark far out, and the centre too.", "Densities of states are of both spins, and are converged to about 5%, except beside narrow peaks and in dips. Those at the Fermi level are averaged over about 0.1 eV, so beside a steep edge they take in its tail.", "The rest of the states lies in shells that aren't named, such as most elements' outer s, or in no orbital, as between the atoms. Most metals' empty p shells aren't projected on, so their neighbours' counts and shares take in part of that weight.", "These states are calculated without spin–orbit coupling, which would split Pt 5d."], "structure": {"cell": {"a": 4.116, "b": 3.845, "c": 10.699, "beta": 100.24}, "sites": [["Zr", "2m", 0.1864, 0, 0.3576], ["Pt", "2n", 0.3584, 0.5, 0.7718], ["Si", "2m", 0.4524, 0, 0.1048], ["Si", "2n", 0.0689, 0.5, 0.1117], ["Si", "2n", 0.2751, 0.5, 0.5525]], "relaxed_in": "r²SCAN", "starting_structure": "a calculated one from the Alexandria database"}, "values": {"filled_shells": {"Zr 4d": {"electrons_per_atom": 3.2, "centre_eV": -2.74, "lower_mark_eV": -7.4, "upper_mark_eV": -0.7}, "Pt 5d": {"electrons_per_atom": 8.9, "centre_eV": -5.46, "lower_mark_eV": -7.6, "upper_mark_eV": -2.9}, "Si 3p": {"electrons_per_atom": 2.9, "centre_eV": -4.76, "lower_mark_eV": -9.3, "upper_mark_eV": -1.6}}, "states_at_the_fermi_level_per_eV_per_atom": 0.24, "mean_states_per_eV_per_atom_in_ranges_from_the_fermi_level": {"−1.5 to 0 eV": 0.28, "−0.3 to 0 eV": 0.19, "0 to 0.3 eV": 0.26, "0 to 1.5 eV": 0.42}, "shares_at_the_fermi_level_percent": {"Zr 4d": 44, "Si 3p": 33, "Pt 5d": 9, "the rest": 15}, "states_at_the_fermi_level_per_eV_per_atom_of_its_element": {"Zr 4d": 0.52, "Pt 5d": 0.1, "Si 3p": 0.13}}, "ground_state": {"method": "r²SCAN", "program": "our DFT code", "energy_above_hull_meV_per_atom": 76, "magnetic_order": "none"}, "notes_on_the_results": {"notes": ["Within 1.5 eV of the Fermi level the density of states, per eV and atom and averaged over about 0.1 eV, is highest (0.63) at the upper end of that range. Within 1.5 eV of the Fermi level it is lowest (0.15) at −0.35 eV."]}, "run_times": {"this_property": ["Our DFT code, r²SCAN single point with density of states (10 atoms, 324 k-points, 1,904-point k-mesh for the density of states): 29 s on 16 vCPUs (AMD EPYC)."]}}